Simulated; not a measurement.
{"formula": "KBi(NO3)Cl3", "space_group": "P2_1/c", "property": "orbital make-up of the electronic states", "method": {"name": "r²SCAN, with Löwdin's projections of the states", "program": "our DFT code", "known_error": "In our tests on 61 crystals, our DFT code and VASP agreed within 0.05 eV on a centre and 1 point on a share nine times in ten, but another choice of orbitals often changes a share by 10 to 60% of itself, and typically moves a centre by 0.1 eV, or by 0.3 for an early metal's d and 0.7 for a metal's p."}, "notes": ["Our DFT code projects the states on free atoms' orbitals, made orthogonal by Löwdin's method, and our own script averages over energy, so counts and shares are approximate.", "A shell's centre is the mean energy of the middle 80% of its filled states, over all its element's atoms, and its marks are the means around their 10% and 90% points. Its count includes its share of the bonds, so a formally empty shell has one too.", "What a shell has below the lowest energy that is counted, as in the 2s bands of N, O and F, is left out, so its count can be short.", "Energies are from the valence-band top, and states are counted down to −12 eV, or −17 for K 3p and Bi 6s. A shell may have gaps between its marks, so its centre is a mean and needn't be a level. Weight in a distant band can pull a mark far out, and the centre too.", "The shares of the highest filled and the lowest empty state are means over any states that are degenerate with them. Those within 0.3 eV can differ, since a flatter band nearby can outweigh that state.", "The rest of the states lies in shells that aren't named, such as most elements' outer s, or in no orbital, as between the atoms. Most metals' empty p shells aren't projected on, so their neighbours' counts and shares take in part of that weight.", "These states are calculated without spin–orbit coupling, which would split Bi 6p.", "The remaining notes are on the crystal's structure and ground state.", "With spin–orbit coupling a gap in r²SCAN is usually too narrow, so it needn't be nearer the real one than the gap without."], "caution": "The crystal's structure or ground state is in some doubt; see the notes after the results.", "values": {"filled_shells": {"K 3p": {"electrons_per_atom": 6.0, "centre_eV": -11.28, "lower_mark_eV": -11.3, "upper_mark_eV": -11.2}, "Bi 6s": {"electrons_per_atom": 2.0, "centre_eV": -8.51, "lower_mark_eV": -12.6, "upper_mark_eV": -1.9}, "Bi 6p": {"electrons_per_atom": 1.4, "centre_eV": -2.83, "lower_mark_eV": -4.7, "upper_mark_eV": -1.2}, "N 2p": {"electrons_per_atom": 1.8, "centre_eV": -7.71, "lower_mark_eV": -7.9, "upper_mark_eV": -7.3}, "Cl 3p": {"electrons_per_atom": 5.5, "centre_eV": -1.2, "lower_mark_eV": -2.9, "upper_mark_eV": -0.3}, "O 2p": {"electrons_per_atom": 4.5, "centre_eV": -3.14, "lower_mark_eV": -8.1, "upper_mark_eV": -0.4}}, "shares_within_0.3_eV_of_the_valence_band_top_percent": {"Cl 3p": 64, "O 2p": 33, "Bi 6s": 2, "Bi 6p": 1, "the rest": 1}, "shares_within_0.3_eV_of_the_conduction_band_bottom_percent": {"O 2p": 48, "N 2p": 34, "Bi 6p": 9, "Cl 3p": 3, "the rest": 5}, "shares_of_the_highest_filled_state_percent": {"Cl 3p": 93, "O 2p": 4, "Bi 6s": 1, "Bi 6p": 1, "the rest": 1}, "shares_of_the_lowest_empty_state_percent": {"O 2p": 34, "Bi 6p": 26, "N 2p": 25, "Cl 3p": 8, "the rest": 7}}, "structure": {"cell": {"a": 9.204, "b": 8.69, "c": 9.565, "beta": 103.48}, "sites": [["K", "4e", 0.1396, 0.1025, 0.2982], ["Bi", "4e", 0.3497, 0.5911, 0.2994], ["N", "4e", 0.1746, 0.6997, 0.5415], ["Cl", "4e", 0.1418, 0.0778, 0.641], ["Cl", "4e", 0.3646, 0.1411, 0.9782], ["Cl", "4e", 0.4596, 0.5469, 0.814], ["O", "4e", 0.1151, 0.6244, 0.4322], ["O", "4e", 0.1217, 0.7987, 0.1503], ["O", "4e", 0.2927, 0.7254, 0.0421]], "relaxed_in": "r²SCAN", "starting_structure": "a calculated one from the Materials Project"}, "ground_state": {"method": "r²SCAN", "program": "our DFT code", "energy_above_hull_meV_per_atom": 0, "magnetic_order": "none"}, "notes_on_the_results": {"notes": ["The highest energy at which K 3p holds most of the states is −11.17 eV, and the next band begins 0.85 eV above that.", "The remaining notes are on the crystal's structure and ground state.", "The crystal's relaxation moved far from the starting structure.", "The ground state's band edges weren't searched for again with spin–orbit coupling, so its gap with that may be too wide.", "Without spin–orbit coupling, a wide gap in r²SCAN of an oxide of Bi is typically within about 10% of the measured edge of absorption."]}, "run_times": {"this_property": ["Our DFT code, r²SCAN single point with density of states (36 atoms, 3×3×3 k-mesh, 294-point k-mesh for the density of states): 71 s on 16 vCPUs (AMD EPYC)."]}}